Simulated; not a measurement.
{"material": "Re(0001) on BiOCl(001) (matlockite structure)", "family": "metal films on oxides and halides", "design": {"metal": "Re(0001)", "substrate": "BiOCl(001)"}, "interface": "Re(0001) on BiOCl(001) (matlockite structure)", "metal_structure": "hcp", "model": "A clean film on a clean face, at 0 K. It is strained to a common cell with at least six of its atoms to a layer, and never to a smaller one or a multiple of that, even where the two lattices match, so it usually meets the face at many different sites. The work of adhesion is the work to part them, or twice the metal's surface energy if that is less. The contact angle follows from it by the Young–Dupré equation.", "method": "r²SCAN+rVV10 with PAW at 450 eV, in the DFT code. The learned potential PET-MAD searched for the face's reconstruction and the film's placing, and DFT relaxed the lowest that it found, with the ceramic's lower half held and the film's outer layers rigid. There is no dipole correction. Each material's crystal and surface energy, and an insulator's band edges, were calculated once beforehand, and aren't among this design's timed runs.", "check_against_measurements": {"summary": "The work of adhesion was compared with published wetting, mostly read at second hand (Harding 1970, Ogino 1973, Li 1992, Gladkikh 2015, and others). Nearly all is of liquid drops, whose works were divided by 0.78, the median ratio of the liquids' measured tensions to the calculated surface energies. On 46 pairs, changes were 0.73 J/m² off, against 0.84 for predicting none, but changes of substrate alone were no better than predicting none, and Fe, Co and Ni on silica came out about 1 J/m² too low. So the least change is supported only for a change of metal. A single contact angle, fitted to all pairs, does better, at 0.60. Pairs that reacted in the laboratory were left out, though some are allowed here, such as Ti on MgO. The angle was not scored, and the height and the barrier are unchecked. Three pairs that were found later, on Y₂O₃ and BaTiO₃, were missed by 0.4 to 0.6 J/m², and leave those figures nearly as they are. Only 16 of the listed crystals were compared, so the rest are unchecked, as are films of Sb, Bi and compounds.", "properties": {"work of adhesion": {"bar": "missed, with an error in a change of 0.73 J/m² where at most 0.45 was allowed, and 73% of signs right where 80% were needed", "least_change_taken_as_resolved": "0.8 J/m²"}}, "failed": {"a work of adhesion's change between two substrates": "an error in a change of 0.68 J/m², against a bar of 0.45 and 0.60 for predicting no change"}}, "warnings": ["A barrier below about 1 eV may be no barrier at all, since r²SCAN's Fermi level stops near its own conduction edge, which lies up to 0.8 eV below HSE06's.", "There is no spin–orbit coupling, which weakens the bonds of metallic bismuth, and lowers the conduction edge of a compound of lead or bismuth."], "caution": "Some of these results are doubtful; see the notes after them.", "work_of_adhesion_J_per_m2": 0.5, "work_to_part_J_per_m2": 0.5, "work_to_part_before_sides_relax_J_per_m2": 0.54, "work_to_part_by_PET_MAD_J_per_m2": 0.3, "given_back_as_sides_relax_J_per_m2": {"film": 0.03, "ceramic": 0.01}, "contact_angle_degrees": 148, "metal_surface_energy_J_per_m2": 3.21, "ceramic_surface_energy_mean_of_both_faces_J_per_m2": 0.21, "first_layer_above_highest_ceramic_atom_angstrom": 2.68, "first_layer_to_nearest_ceramic_atom": {"Re–Cl": {"least_angstrom": 2.72, "mean_angstrom": 3.13, "film_atoms": 12, "film_atoms_near_the_least": 6, "near_means_within_angstrom": 0.35}, "Re–Bi": {"least_angstrom": 4.2, "mean_angstrom": 4.38, "film_atoms": 12, "film_atoms_near_the_least": 9, "near_means_within_angstrom": 0.35}, "Re–O": {"least_angstrom": 5.33, "mean_angstrom": 5.42, "film_atoms": 12, "film_atoms_near_the_least": 12, "near_means_within_angstrom": 0.35}}, "in_the_top_angstrom_of_a_cell_of_the_bare_face": "1 Cl", "area_angstrom2": 75.5, "film_principal_strains": [-0.0015, -0.0392], "angle_as_laid_between_film_shortest_in_plane_bond_and_face_shortest_repeat_degrees": 14.0, "k_mesh": [5, 2, 1], "electron_barrier_with_HSE06_edges_eV": -0.03, "ceramic_HSE06_gap_on_its_mesh_eV": 3.64, "barrier_range_over_the_middle_atoms_eV": 0.2, "barrier_definition": "The bulk's HSE06 conduction edge, lined up on the electrostatic potential at the slab's middle atoms, less the slab's r²SCAN+rVV10 Fermi level. The range is the span of those atoms' line-ups. That span is between single sites of a thin, relaxed slab, and isn't the mean's error. In 173 test designs the innermost atoms alone moved the mean by at most about 0.25 eV.", "bulk_HSE06_and_r2SCAN_edges_seconds_on_16_CPUs": 21, "crystals": ["BiOCl is indexed in P4/nmm, with a = 3.887 Å, c = 7.375 Å, as DFT relaxed it. It started from the Crystallography Open Database's entry 4509949, which PET-MAD relaxed first."], "structure_relaxed_by_PET_MAD": {"cell_angstrom": [[3.887, 3.887, 0.0], [-7.774, 11.661, 0.0], [0.0, 0.0, 33.088]], "elements": ["Cl", "Cl", "Cl", "Cl", "Cl", "Bi", "Bi", "Bi", "Bi", "Bi", "O", "O", "O", "O", "O", "O", "O", "O", "O", "O", "Bi", "Bi", "Bi", "Bi", "Bi", "Cl", "Cl", "Cl", "Cl", "Cl", "Cl", "Cl", "Cl", "Cl", "Cl", "Bi", "Bi", "Bi", "Bi", "Bi", "O", "O", "O", "O", "O", "O", "O", "O", "O", "O", "Bi", "Bi", "Bi", "Bi", "Bi", "Cl", "Cl", "Cl", "Cl", "Cl", "Re", "Re", "Re", "Re", "Re", "Re", "Re", "Re", "Re", "Re", "Re", "Re", "Re", "Re", "Re", "Re", "Re", "Re", "Re", "Re", "Re", "Re", "Re", "Re", "Re", "Re", "Re", "Re", "Re", "Re", "Re", "Re", "Re", "Re", "Re", "Re", "Re", "Re", "Re", "Re", "Re", "Re", "Re", "Re", "Re", "Re", "Re", "Re"], "positions_angstrom": [[-1.946, 7.771, 5.5], [-1.946, 11.658, 5.5], [-5.833, 11.658, 5.5], [1.941, 3.884, 5.5], [-1.946, 3.884, 5.5], [-3.888, 9.715, 6.869], [-3.888, 13.602, 6.869], [-0.002, 1.941, 6.869], [-0.002, 5.828, 6.869], [-0.002, 9.715, 6.869], [-3.888, 7.771, 8.122], [-3.888, 11.658, 8.122], [-3.888, 15.545, 8.122], [-0.002, 3.884, 8.122], [-0.002, 7.771, 8.122], [-1.945, 9.715, 8.122], [-5.832, 9.715, 8.122], [-5.832, 13.602, 8.122], [1.942, 5.828, 8.122], [-1.945, 5.828, 8.122], [-1.946, 7.771, 9.376], [-1.946, 11.658, 9.376], [-5.833, 11.658, 9.376], [1.941, 3.884, 9.376], [-1.946, 3.884, 9.376], [-3.887, 9.717, 10.712], [-3.887, 13.604, 10.712], [-0.0, 1.943, 10.712], [0.0, 5.83, 10.712], [-3.887, 5.83, 10.712], [-1.954, 7.79, 13.023], [-1.924, 11.657, 13.044], [-5.781, 11.638, 13.023], [1.979, 3.866, 12.981], [-1.94, 3.901, 12.981], [-3.864, 9.718, 14.33], [-3.852, 13.591, 14.282], [0.032, 1.947, 14.213], [0.013, 5.825, 14.213], [0.01, 9.73, 14.282], [-3.875, 7.766, 15.624], [-3.849, 11.666, 15.624], [-3.855, 15.557, 15.543], [0.026, 3.885, 15.501], [0.018, 7.76, 15.543], [-1.923, 9.712, 15.63], [-5.802, 9.719, 15.63], [-5.81, 13.6, 15.543], [1.967, 5.828, 15.5], [-1.916, 5.83, 15.542], [-1.882, 7.742, 16.793], [-1.918, 11.663, 16.839], [-5.841, 11.695, 16.795], [1.962, 3.908, 16.739], [-1.912, 3.865, 16.739], [-3.855, 9.711, 18.366], [-3.911, 13.761, 18.208], [-0.068, 1.925, 18.169], [0.127, 5.838, 18.177], [0.086, 9.55, 18.214], [-2.543, 19.074, 20.951], [-4.474, 17.152, 20.845], [-1.901, 16.468, 20.953], [-3.866, 14.518, 20.84], [-1.24, 13.917, 20.889], [1.315, 13.226, 20.891], [-3.179, 11.957, 20.977], [-0.628, 11.298, 20.975], [1.976, 10.668, 20.952], [0.056, 8.742, 20.852], [-5.148, 19.727, 20.953], [-7.111, 17.771, 20.842], [-4.05, 18.623, 23.1], [-5.994, 16.704, 23.056], [-3.421, 16.039, 23.055], [-1.451, 17.988, 23.1], [-2.751, 13.467, 23.07], [-0.163, 12.803, 23.094], [-0.818, 15.39, 23.11], [-2.11, 10.853, 23.114], [0.491, 10.201, 23.106], [2.433, 12.163, 23.07], [-6.654, 19.278, 23.059], [-4.687, 21.22, 23.102], [-2.547, 19.072, 25.363], [-4.49, 17.129, 25.363], [-1.899, 16.481, 25.363], [-3.842, 14.538, 25.363], [-1.251, 13.89, 25.363], [1.34, 13.242, 25.363], [-3.195, 11.946, 25.363], [-0.603, 11.299, 25.363], [1.988, 10.651, 25.363], [0.044, 8.707, 25.363], [-5.138, 19.72, 25.363], [-7.082, 17.777, 25.363], [-4.058, 18.64, 27.588], [-6.002, 16.697, 27.588], [-3.41, 16.049, 27.588], [-1.467, 17.993, 27.588], [-2.763, 13.458, 27.588], [-0.171, 12.81, 27.588], [-0.819, 15.401, 27.588], [-2.115, 10.867, 27.588], [0.476, 10.219, 27.588], [2.42, 12.162, 27.588], [-6.65, 19.288, 27.588], [-4.706, 21.232, 27.588]]}, "structure_relaxed_by_DFT": {"cell_angstrom": [[3.887, 3.887, 0.0], [-7.774, 11.661, 0.0], [0.0, 0.0, 33.088]], "elements": ["Cl", "Cl", "Cl", "Cl", "Cl", "Bi", "Bi", "Bi", "Bi", "Bi", "O", "O", "O", "O", "O", "O", "O", "O", "O", "O", "Bi", "Bi", "Bi", "Bi", "Bi", "Cl", "Cl", "Cl", "Cl", "Cl", "Cl", "Cl", "Cl", "Cl", "Cl", "Bi", "Bi", "Bi", "Bi", "Bi", "O", "O", "O", "O", "O", "O", "O", "O", "O", "O", "Bi", "Bi", "Bi", "Bi", "Bi", "Cl", "Cl", "Cl", "Cl", "Cl", "Re", "Re", "Re", "Re", "Re", "Re", "Re", "Re", "Re", "Re", "Re", "Re", "Re", "Re", "Re", "Re", "Re", "Re", "Re", "Re", "Re", "Re", "Re", "Re", "Re", "Re", "Re", "Re", "Re", "Re", "Re", "Re", "Re", "Re", "Re", "Re", "Re", "Re", "Re", "Re", "Re", "Re", "Re", "Re", "Re", "Re", "Re", "Re"], "positions_angstrom": [[-1.946, 7.771, 5.5], [-1.946, 11.658, 5.5], [-5.833, 11.658, 5.5], [1.941, 3.884, 5.5], [-1.946, 3.884, 5.5], [-3.888, 9.715, 6.869], [-3.888, 13.602, 6.869], [-0.002, 1.941, 6.869], [-0.002, 5.828, 6.869], [-0.002, 9.715, 6.869], [-3.888, 7.771, 8.122], [-3.888, 11.658, 8.122], [-3.888, 15.545, 8.122], [-0.002, 3.884, 8.122], [-0.002, 7.771, 8.122], [-1.945, 9.715, 8.122], [-5.832, 9.715, 8.122], [-5.832, 13.602, 8.122], [1.942, 5.828, 8.122], [-1.945, 5.828, 8.122], [-1.946, 7.771, 9.376], [-1.946, 11.658, 9.376], [-5.833, 11.658, 9.376], [1.941, 3.884, 9.376], [-1.946, 3.884, 9.376], [-3.887, 9.717, 10.712], [-3.887, 13.604, 10.712], [0.0, 1.943, 10.712], [0.0, 5.83, 10.712], [-3.887, 5.83, 10.712], [-1.946, 7.777, 12.986], [-1.93, 11.656, 12.996], [-5.803, 11.649, 12.982], [1.963, 3.879, 12.963], [-1.94, 3.891, 12.966], [-3.87, 9.71, 14.338], [-3.866, 13.596, 14.312], [0.024, 1.943, 14.285], [0.01, 5.823, 14.289], [0.014, 9.715, 14.322], [-3.881, 7.758, 15.601], [-3.862, 11.669, 15.594], [-3.869, 15.551, 15.561], [0.018, 3.883, 15.548], [0.016, 7.759, 15.567], [-1.932, 9.703, 15.603], [-5.814, 9.72, 15.599], [-5.818, 13.6, 15.562], [1.962, 5.826, 15.542], [-1.923, 5.824, 15.569], [-1.911, 7.756, 16.824], [-1.93, 11.658, 16.835], [-5.828, 11.669, 16.818], [1.963, 3.896, 16.792], [-1.924, 3.865, 16.796], [-3.886, 9.724, 18.211], [-3.876, 13.72, 18.204], [-0.06, 1.898, 18.183], [0.112, 5.858, 18.18], [0.014, 9.589, 18.196], [-2.545, 19.073, 20.93], [-4.471, 17.151, 20.833], [-1.893, 16.464, 20.926], [-3.859, 14.514, 20.831], [-1.243, 13.898, 20.876], [1.327, 13.228, 20.894], [-3.173, 11.941, 20.925], [-0.611, 11.31, 20.924], [1.974, 10.661, 20.93], [0.053, 8.738, 20.846], [-5.147, 19.728, 20.933], [-7.112, 17.764, 20.835], [-4.054, 18.624, 23.027], [-5.992, 16.7, 22.989], [-3.416, 16.041, 22.986], [-1.454, 17.992, 23.024], [-2.758, 13.461, 22.99], [-0.166, 12.804, 23.012], [-0.821, 15.394, 23.026], [-2.112, 10.863, 23.026], [0.485, 10.203, 23.02], [2.432, 12.162, 23.004], [-6.651, 19.276, 22.993], [-4.689, 21.224, 23.024], [-2.552, 19.077, 25.337], [-4.496, 17.133, 25.337], [-1.905, 16.486, 25.337], [-3.848, 14.542, 25.337], [-1.257, 13.894, 25.337], [1.334, 13.246, 25.337], [-3.2, 11.951, 25.337], [-0.609, 11.303, 25.337], [1.982, 10.655, 25.337], [0.039, 8.712, 25.337], [-5.144, 19.725, 25.337], [-7.087, 17.781, 25.337], [-4.064, 18.645, 27.562], [-6.007, 16.702, 27.562], [-3.416, 16.054, 27.562], [-1.473, 17.997, 27.562], [-2.768, 13.462, 27.562], [-0.177, 12.815, 27.562], [-0.825, 15.406, 27.562], [-2.121, 10.871, 27.562], [0.471, 10.223, 27.562], [2.414, 12.167, 27.562], [-6.655, 19.293, 27.562], [-4.712, 21.236, 27.562]]}, "notes_on_the_results": {"known_limit": "The size of a negative barrier is unsure. Such a value says only that this method finds no barrier, with r²SCAN+rVV10's Fermi level above even HSE06's bulk conduction edge. Electrons can then enter the ceramic and bend its bands over 1 to 3 nm, so the value depends on the depth at which it's read, which here is the middle of a thin slab. On TiO₂ and titanates, and less so on NaTaO₃ and WO₃, a negative value may come more from the line-up than from bending, as it depends on which atoms place the edge. Which atoms place the edge correctly wasn't established.", "warnings": ["The ceramic itself would cleave for less than the work of adhesion, at 0.43 J/m²."]}, "run_times": ["search of a film's placings with PET-MAD (108 atoms): 47 s on 16 vCPUs (AMD EPYC).", "r²SCAN+rVV10 relaxation of a slab, 5 runs (48 to 108 atoms): 59 to 303 s each on 16 vCPUs (AMD EPYC, Intel Xeon).", "r²SCAN+rVV10 levels of a slab (108 atoms): 141 s on 16 vCPUs (Intel Xeon)."]}